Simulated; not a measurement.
{"formula": "CuAl5Te8", "space_group": "F-43m", "property": "effective masses", "method": {"name": "r²SCAN+rVV10 without spin–orbit coupling or phonons, as the bare bands' conductivity masses, averaged over each edge's carriers at 300 K", "program": "The DFT code and BoltzTraP2 26.3.1", "known_error": "In our tests against HSE06 with spin–orbit coupling, r²SCAN's mean masses were 8% off for the electrons of 12 semiconductors and 13% off for the holes of nine, which were mostly too light."}, "notes": ["The distance to the next band is the least at one k-point, among the states within 0.1 eV of the edge.", "Spin–orbit coupling on its heavy atoms can change the masses markedly.", "Coordinates of k are in the reciprocal axes of the conventional cell.", "The remaining notes are on the crystal's structure and ground state.", "r²SCAN+rVV10 puts Cu's and Ag's filled d levels too high, so such a compound's gap is typically 0.6 to 1.1 eV too narrow, and can close.", "With spin–orbit coupling a gap in r²SCAN+rVV10 is usually too narrow, so it needn't be nearer the real one than the gap without."], "caution": "The crystal's structure or ground state is in some doubt; see the notes after the results.", "structure": {"cell": {"a": 11.46}, "sites": [["Cu", "4a", 0, 0, 0], ["Al", "4c", 0.25, 0.25, 0.25], ["Al", "16e", 0.632, 0.632, 0.632], ["Te", "16e", 0.3837, 0.3837, 0.3837], ["Te", "16e", 0.8704, 0.8704, 0.8704]], "relaxed_in": "r²SCAN+rVV10", "starting_structure": "a calculated one from the Alexandria database"}, "values": {"electron_mass_mₑ": 0.63, "electron_density_of_states_mass_mₑ": 0.58, "effective_density_of_conduction_states_at_300_K_per_cm3": 1.1e+19, "conduction_bottom_at": "Γ", "distance_to_the_next_conduction_band_eV": 0.05, "hole_mass_mₑ": 0.52, "hole_density_of_states_mass_mₑ": 3.5, "effective_density_of_valence_states_at_300_K_per_cm3": 1.6e+20, "valence_top_at": "near k = (0.49, 0.49, 0)", "distance_to_the_next_valence_band_eV": 0.12}, "ground_state": {"method": "r²SCAN+rVV10", "program": "dft", "energy_above_hull_meV_per_atom": 59, "magnetic_order": "none"}, "notes_on_the_results": {"notes": ["The remaining notes are on the crystal's structure and ground state.", "The crystal lies 59 meV per atom above another structure of this formula, one built by analogy with a form of CuIn₅Te₈, in space group C2."]}, "run_times": {"this_property": ["r²SCAN+rVV10 single point with band energies, 2 runs (14 atoms, 4×4×4 k-mesh): 17 s (bands at 1 k-point) and 21 s (bands at 10 k-points) on 4 vCPUs (Intel Xeon).", "r²SCAN+rVV10 single point with band energies, 5 runs (14 atoms, 4×4×4 k-mesh): from 22 s (bands at 65 k-points) to 1.7 min (bands at 320 k-points) on 16 vCPUs, summing to 3.8 min.", "BoltzTraP2, band interpolation and Boltzmann transport (14 atoms, 7 bands, 494 irreducible k-points): 11 s on 4 vCPUs (AMD EPYC).", "Together these used 65 vCPU-minutes."]}}